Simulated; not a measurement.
{"series": "A molecule breaks one of a surface atom's bonds (the proton's relay: H₂O; the surface: Si₀.₅Ge₀.₅(100)-(2×1), with one H on each dimer atom; the site: 2; the bond: to H; the atom's end groups: H; the atom's bonds to the solid: 3)", "what_changes": "the etchant", "about": "These values are gathered from the members' own records, and the series may have further members that aren't given here. A pair of members is compared in the methods that have both. The methods disagree on it if two put it in opposite orders, each by more than any stated margin, and it's otherwise too close to tell if one is within that margin. Signs are counted likewise. A percentage is null where the mean size is within the margin. Agreement between methods doesn't show that they're right.", "quantities": [{"quantity": "the barrier from the lowest earlier minimum on the surface to the saddle, in eV", "methods_and_checks": ["Plane-wave PAW DFT on slabs in the DFT code, with no zero-point terms. A learned potential proposed the structures, r²SCAN+rVV10 converged them, and any other method is a single point on those. Where 17 saddles from the same search were set against experiments, mostly for small molecules on silicon and metals, r²SCAN+rVV10's energy from the gas was off by 0.38 eV on average (70% of their mean size), and too low in 16. Against seven measured activation energies of eliminations from silanes, halodisilanes and germanes in the gas, r²SCAN+rVV10 with zero-point terms was off by 0.18 eV on average (8%), and missed our mark on the changes between like reactions (0.28 eV off, or about 100% of their mean size). On those molecules ωB97M-V (7%) and CCSD(T) (5%) met our marks. The highest step of one atom's removal didn't predict the measured activation energies of eight whole etches of Si and SiO₂, and missed our mark. Three of those, all by halogens or their atoms, had a stage for which no path to a stable product was found, and the other five were off by 0.8 eV on average (about 80%). RPBE has no dispersion term, so can put a state that dispersion binds, as it does a large adsorbed molecule, far too high. The methods' agreement is therefore also counted without it. A value “on a cluster” is a hybrid's on the slab, corrected to the named method on a cluster that is cut from it, and so isn't independent of that hybrid's."], "members": [{"member": "HF", "note": "Its own record lists a doubt.", "r²SCAN+rVV10": 1.01, "CCSD(T) on a cluster": 1.39, "HSE06-D3(BJ)": 1.13, "rev-vdW-DF2": 0.93, "RPBE": 0.94, "ωB97M-V": 1.3}, {"member": "H₂O", "note": "Its own record lists a doubt.", "r²SCAN+rVV10": 1.1, "CCSD(T) on a cluster": 1.53, "HSE06-D3(BJ)": 1.19, "rev-vdW-DF2": 1.03, "RPBE": 1.18, "ωB97M-V": 1.46}], "agreement": {"margin": 0.03, "all methods but CCSD(T) on a cluster and RPBE": {"on_each_member's_sign": {"agree": 2, "disagree": 0}, "on_each_pair's_order": {"agree": 1, "disagree": 0}}, "all methods": {"on_each_member's_sign": {"agree": 2, "disagree": 0}, "on_each_pair's_order": {"agree": 1, "disagree": 0}}, "HSE06-D3(BJ) against r²SCAN+rVV10": {"on_each_member's_sign": {"agree": 2, "disagree": 0}, "on_each_pair's_order": {"agree": 1, "disagree": 0}, "mean_difference": 0.105, "mean_absolute_difference_as_percent_of_the_mean_size": 10.0, "mean_absolute_difference_in_changes_between_members_as_percent_of_their_mean_size": 33.3}, "rev-vdW-DF2 against r²SCAN+rVV10": {"on_each_member's_sign": {"agree": 2, "disagree": 0}, "on_each_pair's_order": {"agree": 1, "disagree": 0}, "mean_difference": -0.075, "mean_absolute_difference_as_percent_of_the_mean_size": 7.1, "mean_absolute_difference_in_changes_between_members_as_percent_of_their_mean_size": 11.1}, "ωB97M-V against r²SCAN+rVV10": {"on_each_member's_sign": {"agree": 2, "disagree": 0}, "on_each_pair's_order": {"agree": 1, "disagree": 0}, "mean_difference": 0.325, "mean_absolute_difference_as_percent_of_the_mean_size": 30.8, "mean_absolute_difference_in_changes_between_members_as_percent_of_their_mean_size": 77.8}, "CCSD(T) on a cluster against r²SCAN+rVV10": {"on_each_member's_sign": {"agree": 2, "disagree": 0}, "on_each_pair's_order": {"agree": 1, "disagree": 0}, "mean_difference": 0.405, "mean_absolute_difference_as_percent_of_the_mean_size": 38.4, "mean_absolute_difference_in_changes_between_members_as_percent_of_their_mean_size": 55.6}, "RPBE against r²SCAN+rVV10": {"on_each_member's_sign": {"agree": 2, "disagree": 0}, "on_each_pair's_order": {"agree": 1, "disagree": 0}, "mean_difference": 0.005, "mean_absolute_difference_as_percent_of_the_mean_size": 7.1, "mean_absolute_difference_in_changes_between_members_as_percent_of_their_mean_size": 166.7}}}, {"quantity": "the largest rise on the whole way from the reactants to the products, any desorption included, in eV", "methods_and_checks": ["Plane-wave PAW DFT on slabs in the DFT code, with no zero-point terms. A learned potential proposed the structures, r²SCAN+rVV10 converged them, and any other method is a single point on those. Where 17 saddles from the same search were set against experiments, mostly for small molecules on silicon and metals, r²SCAN+rVV10's energy from the gas was off by 0.38 eV on average (70% of their mean size), and too low in 16. Against seven measured activation energies of eliminations from silanes, halodisilanes and germanes in the gas, r²SCAN+rVV10 with zero-point terms was off by 0.18 eV on average (8%), and missed our mark on the changes between like reactions (0.28 eV off, or about 100% of their mean size). On those molecules ωB97M-V (7%) and CCSD(T) (5%) met our marks. The highest step of one atom's removal didn't predict the measured activation energies of eight whole etches of Si and SiO₂, and missed our mark. Three of those, all by halogens or their atoms, had a stage for which no path to a stable product was found, and the other five were off by 0.8 eV on average (about 80%). RPBE has no dispersion term, so can put a state that dispersion binds, as it does a large adsorbed molecule, far too high. The methods' agreement is therefore also counted without it. A value “on a cluster” is a hybrid's on the slab, corrected to the named method on a cluster that is cut from it, and so isn't independent of that hybrid's."], "members": [{"member": "HF", "note": "Its own record lists a doubt.", "r²SCAN+rVV10": 1.01, "CCSD(T) on a cluster": 1.39, "HSE06-D3(BJ)": 1.13, "rev-vdW-DF2": 0.93, "RPBE": 1.0, "ωB97M-V": 1.3}, {"member": "H₂O", "note": "Its own record lists a doubt.", "r²SCAN+rVV10": 1.1, "CCSD(T) on a cluster": 1.53, "HSE06-D3(BJ)": 1.19, "rev-vdW-DF2": 1.03, "RPBE": 1.3, "ωB97M-V": 1.46}], "agreement": {"margin": 0.03, "all methods but CCSD(T) on a cluster and RPBE": {"on_each_member's_sign": {"agree": 2, "disagree": 0}, "on_each_pair's_order": {"agree": 1, "disagree": 0}}, "all methods": {"on_each_member's_sign": {"agree": 2, "disagree": 0}, "on_each_pair's_order": {"agree": 1, "disagree": 0}}, "HSE06-D3(BJ) against r²SCAN+rVV10": {"on_each_member's_sign": {"agree": 2, "disagree": 0}, "on_each_pair's_order": {"agree": 1, "disagree": 0}, "mean_difference": 0.105, "mean_absolute_difference_as_percent_of_the_mean_size": 10.0, "mean_absolute_difference_in_changes_between_members_as_percent_of_their_mean_size": 33.3}, "rev-vdW-DF2 against r²SCAN+rVV10": {"on_each_member's_sign": {"agree": 2, "disagree": 0}, "on_each_pair's_order": {"agree": 1, "disagree": 0}, "mean_difference": -0.075, "mean_absolute_difference_as_percent_of_the_mean_size": 7.1, "mean_absolute_difference_in_changes_between_members_as_percent_of_their_mean_size": 11.1}, "ωB97M-V against r²SCAN+rVV10": {"on_each_member's_sign": {"agree": 2, "disagree": 0}, "on_each_pair's_order": {"agree": 1, "disagree": 0}, "mean_difference": 0.325, "mean_absolute_difference_as_percent_of_the_mean_size": 30.8, "mean_absolute_difference_in_changes_between_members_as_percent_of_their_mean_size": 77.8}, "CCSD(T) on a cluster against r²SCAN+rVV10": {"on_each_member's_sign": {"agree": 2, "disagree": 0}, "on_each_pair's_order": {"agree": 1, "disagree": 0}, "mean_difference": 0.405, "mean_absolute_difference_as_percent_of_the_mean_size": 38.4, "mean_absolute_difference_in_changes_between_members_as_percent_of_their_mean_size": 55.6}, "RPBE against r²SCAN+rVV10": {"on_each_member's_sign": {"agree": 2, "disagree": 0}, "on_each_pair's_order": {"agree": 1, "disagree": 0}, "mean_difference": 0.095, "mean_absolute_difference_as_percent_of_the_mean_size": 10.0, "mean_absolute_difference_in_changes_between_members_as_percent_of_their_mean_size": 233.3}}}, {"quantity": "the saddle's energy from the gas, in eV", "methods_and_checks": ["Plane-wave PAW DFT on slabs in the DFT code, with no zero-point terms. A learned potential proposed the structures, r²SCAN+rVV10 converged them, and any other method is a single point on those. Where 17 saddles from the same search were set against experiments, mostly for small molecules on silicon and metals, r²SCAN+rVV10's energy from the gas was off by 0.38 eV on average (70% of their mean size), and too low in 16. Against seven measured activation energies of eliminations from silanes, halodisilanes and germanes in the gas, r²SCAN+rVV10 with zero-point terms was off by 0.18 eV on average (8%), and missed our mark on the changes between like reactions (0.28 eV off, or about 100% of their mean size). On those molecules ωB97M-V (7%) and CCSD(T) (5%) met our marks. The highest step of one atom's removal didn't predict the measured activation energies of eight whole etches of Si and SiO₂, and missed our mark. Three of those, all by halogens or their atoms, had a stage for which no path to a stable product was found, and the other five were off by 0.8 eV on average (about 80%). RPBE has no dispersion term, so can put a state that dispersion binds, as it does a large adsorbed molecule, far too high. The methods' agreement is therefore also counted without it. A value “on a cluster” is a hybrid's on the slab, corrected to the named method on a cluster that is cut from it, and so isn't independent of that hybrid's."], "members": [{"member": "HF", "note": "Its own record lists a doubt.", "r²SCAN+rVV10": 0.2, "CCSD(T) on a cluster": 0.73, "HSE06-D3(BJ)": 0.45, "rev-vdW-DF2": 0.26, "RPBE": 1.0, "ωB97M-V": 0.57}, {"member": "H₂O", "note": "Its own record lists a doubt.", "r²SCAN+rVV10": 0.43, "CCSD(T) on a cluster": 0.89, "HSE06-D3(BJ)": 0.6, "rev-vdW-DF2": 0.48, "RPBE": 1.3, "ωB97M-V": 0.78}], "agreement": {"margin": 0.03, "all methods but CCSD(T) on a cluster and RPBE": {"on_each_member's_sign": {"agree": 2, "disagree": 0}, "on_each_pair's_order": {"agree": 1, "disagree": 0}}, "all methods": {"on_each_member's_sign": {"agree": 2, "disagree": 0}, "on_each_pair's_order": {"agree": 1, "disagree": 0}}, "HSE06-D3(BJ) against r²SCAN+rVV10": {"on_each_member's_sign": {"agree": 2, "disagree": 0}, "on_each_pair's_order": {"agree": 1, "disagree": 0}, "mean_difference": 0.21, "mean_absolute_difference_as_percent_of_the_mean_size": 66.7, "mean_absolute_difference_in_changes_between_members_as_percent_of_their_mean_size": 34.8}, "rev-vdW-DF2 against r²SCAN+rVV10": {"on_each_member's_sign": {"agree": 2, "disagree": 0}, "on_each_pair's_order": {"agree": 1, "disagree": 0}, "mean_difference": 0.055, "mean_absolute_difference_as_percent_of_the_mean_size": 17.5, "mean_absolute_difference_in_changes_between_members_as_percent_of_their_mean_size": 4.3}, "ωB97M-V against r²SCAN+rVV10": {"on_each_member's_sign": {"agree": 2, "disagree": 0}, "on_each_pair's_order": {"agree": 1, "disagree": 0}, "mean_difference": 0.36, "mean_absolute_difference_as_percent_of_the_mean_size": 114.3, "mean_absolute_difference_in_changes_between_members_as_percent_of_their_mean_size": 8.7}, "CCSD(T) on a cluster against r²SCAN+rVV10": {"on_each_member's_sign": {"agree": 2, "disagree": 0}, "on_each_pair's_order": {"agree": 1, "disagree": 0}, "mean_difference": 0.495, "mean_absolute_difference_as_percent_of_the_mean_size": 157.1, "mean_absolute_difference_in_changes_between_members_as_percent_of_their_mean_size": 30.4}, "RPBE against r²SCAN+rVV10": {"on_each_member's_sign": {"agree": 2, "disagree": 0}, "on_each_pair's_order": {"agree": 1, "disagree": 0}, "mean_difference": 0.835, "mean_absolute_difference_as_percent_of_the_mean_size": 265.1, "mean_absolute_difference_in_changes_between_members_as_percent_of_their_mean_size": 30.4}}}, {"quantity": "the adsorption energy, in eV", "methods_and_checks": ["Plane-wave PAW DFT on slabs in the DFT code, with no zero-point terms. A learned potential proposed the structures, r²SCAN+rVV10 converged them, and any other method is a single point on those. Where 17 saddles from the same search were set against experiments, mostly for small molecules on silicon and metals, r²SCAN+rVV10's energy from the gas was off by 0.38 eV on average (70% of their mean size), and too low in 16. Against seven measured activation energies of eliminations from silanes, halodisilanes and germanes in the gas, r²SCAN+rVV10 with zero-point terms was off by 0.18 eV on average (8%), and missed our mark on the changes between like reactions (0.28 eV off, or about 100% of their mean size). On those molecules ωB97M-V (7%) and CCSD(T) (5%) met our marks. The highest step of one atom's removal didn't predict the measured activation energies of eight whole etches of Si and SiO₂, and missed our mark. Three of those, all by halogens or their atoms, had a stage for which no path to a stable product was found, and the other five were off by 0.8 eV on average (about 80%). RPBE has no dispersion term, so can put a state that dispersion binds, as it does a large adsorbed molecule, far too high. The methods' agreement is therefore also counted without it. A value “on a cluster” is a hybrid's on the slab, corrected to the named method on a cluster that is cut from it, and so isn't independent of that hybrid's."], "members": [{"member": "HF", "note": "Its own record lists a doubt.", "r²SCAN+rVV10": -0.8, "CCSD(T) on a cluster": -0.66, "HSE06-D3(BJ)": -0.68, "RPBE": 0.05, "ωB97M-V": -0.73}, {"member": "H₂O", "note": "Its own record lists a doubt.", "CCSD(T) on a cluster": -0.64, "HSE06-D3(BJ)": -0.59, "rev-vdW-DF2": -0.55, "RPBE": 0.11, "ωB97M-V": -0.68}]}, {"quantity": "the reaction energy, in eV", "methods_and_checks": ["Plane-wave PAW DFT on slabs in the DFT code, with no zero-point terms. A learned potential proposed the structures, r²SCAN+rVV10 converged them, and any other method is a single point on those. Where 17 saddles from the same search were set against experiments, mostly for small molecules on silicon and metals, r²SCAN+rVV10's energy from the gas was off by 0.38 eV on average (70% of their mean size), and too low in 16. Against seven measured activation energies of eliminations from silanes, halodisilanes and germanes in the gas, r²SCAN+rVV10 with zero-point terms was off by 0.18 eV on average (8%), and missed our mark on the changes between like reactions (0.28 eV off, or about 100% of their mean size). On those molecules ωB97M-V (7%) and CCSD(T) (5%) met our marks. The highest step of one atom's removal didn't predict the measured activation energies of eight whole etches of Si and SiO₂, and missed our mark. Three of those, all by halogens or their atoms, had a stage for which no path to a stable product was found, and the other five were off by 0.8 eV on average (about 80%). RPBE has no dispersion term, so can put a state that dispersion binds, as it does a large adsorbed molecule, far too high. The methods' agreement is therefore also counted without it. A value “on a cluster” is a hybrid's on the slab, corrected to the named method on a cluster that is cut from it, and so isn't independent of that hybrid's."], "members": [{"member": "HF", "note": "Its own record lists a doubt.", "r²SCAN+rVV10": -1.04, "CCSD(T) on a cluster": -0.93, "HSE06-D3(BJ)": -0.86, "rev-vdW-DF2": -1.0, "RPBE": -0.87, "ωB97M-V": -0.96}, {"member": "H₂O", "note": "Its own record lists a doubt.", "r²SCAN+rVV10": -0.62, "CCSD(T) on a cluster": -0.55, "HSE06-D3(BJ)": -0.48, "rev-vdW-DF2": -0.6, "RPBE": -0.41, "ωB97M-V": -0.55}], "agreement": {"margin": 0.03, "all methods but CCSD(T) on a cluster and RPBE": {"on_each_member's_sign": {"agree": 2, "disagree": 0}, "on_each_pair's_order": {"agree": 1, "disagree": 0}}, "all methods": {"on_each_member's_sign": {"agree": 2, "disagree": 0}, "on_each_pair's_order": {"agree": 1, "disagree": 0}}, "HSE06-D3(BJ) against r²SCAN+rVV10": {"on_each_member's_sign": {"agree": 2, "disagree": 0}, "on_each_pair's_order": {"agree": 1, "disagree": 0}, "mean_difference": 0.16, "mean_absolute_difference_as_percent_of_the_mean_size": 19.3, "mean_absolute_difference_in_changes_between_members_as_percent_of_their_mean_size": 9.5}, "rev-vdW-DF2 against r²SCAN+rVV10": {"on_each_member's_sign": {"agree": 2, "disagree": 0}, "on_each_pair's_order": {"agree": 1, "disagree": 0}, "mean_difference": 0.03, "mean_absolute_difference_as_percent_of_the_mean_size": 3.6, "mean_absolute_difference_in_changes_between_members_as_percent_of_their_mean_size": 4.8}, "ωB97M-V against r²SCAN+rVV10": {"on_each_member's_sign": {"agree": 2, "disagree": 0}, "on_each_pair's_order": {"agree": 1, "disagree": 0}, "mean_difference": 0.075, "mean_absolute_difference_as_percent_of_the_mean_size": 9.0, "mean_absolute_difference_in_changes_between_members_as_percent_of_their_mean_size": 2.4}, "CCSD(T) on a cluster against r²SCAN+rVV10": {"on_each_member's_sign": {"agree": 2, "disagree": 0}, "on_each_pair's_order": {"agree": 1, "disagree": 0}, "mean_difference": 0.09, "mean_absolute_difference_as_percent_of_the_mean_size": 10.8, "mean_absolute_difference_in_changes_between_members_as_percent_of_their_mean_size": 9.5}, "RPBE against r²SCAN+rVV10": {"on_each_member's_sign": {"agree": 2, "disagree": 0}, "on_each_pair's_order": {"agree": 1, "disagree": 0}, "mean_difference": 0.19, "mean_absolute_difference_as_percent_of_the_mean_size": 22.9, "mean_absolute_difference_in_changes_between_members_as_percent_of_their_mean_size": 9.5}}}]}